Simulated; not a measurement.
{"formula": "TiPt12Ga3", "space_group": "P4/mmm", "property": "Bader charges", "method": {"name": "r²SCAN, with Bader's analysis of the density", "program": "our DFT code", "known_error": "In our tests on over 100 crystals, our DFT code's and VASP's mean charges of an element differed by 0.01 e in the median, and by about 0.3 e at most, in perchlorates, where our DFT code's match a calculation with all the electrons."}, "notes": ["Sites are numbered by element in the order of the structure's list, and are given only where an element's atoms differ by 0.05 e or more.", "A Bader charge is not an oxidation state: in a salt it's usually smaller, and in an alloy it also counts how the atoms share the space.", "Our own script averages the atoms' charges, and gives any maximum of the density on a bond between two like atoms of a non-metal or metalloid to those atoms.", "Electrons between the atoms, as in an electride, count as an atom's unless the density has a maximum there.", "The values leave out spin–orbit coupling."], "values": {"mean_charges_e": {"Ti": 1.71, "Pt": -0.39, "Ga": 0.98}, "charges_of_unlike_sites_e": {"Pt1": -0.49, "Pt2": -0.33, "Pt3": -0.36, "Pt4": -0.43, "Pt5": -0.35}, "mean_basin_volumes_Å3": {"Ti": 8.6, "Pt": 16.6, "Ga": 10.4}}, "structure": {"cell": {"a": 3.914, "c": 15.628}, "sites": [["Ti", "1a", 0, 0, 0], ["Pt", "1c", 0.5, 0.5, 0], ["Pt", "1d", 0.5, 0.5, 0.5], ["Pt", "2h", 0.5, 0.5, 0.2489], ["Pt", "4i", 0, 0.5, 0.1228], ["Pt", "4i", 0, 0.5, 0.3751], ["Ga", "1b", 0, 0, 0.5], ["Ga", "2g", 0, 0, 0.2544]], "relaxed_in": "r²SCAN", "starting_structure": "a calculated one from the Alexandria database"}, "ground_state": {"method": "r²SCAN", "program": "our DFT code", "energy_above_hull_meV_per_atom": 5, "magnetic_order": "none"}, "run_times": {"this_property": ["Our DFT code, r²SCAN single point with Bader charges (16 atoms, 864 k-points): 50 s on 16 vCPUs (Intel Xeon)."]}}